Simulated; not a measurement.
{"formula": "PdGe", "space_group": "Pnma", "property": "optical response and colour of a metal", "method": {"name": "r²SCAN", "program": "dft", "known_error": "In our tests on 21 metals, its reflectance near 633 nm missed the measured one by 4 percentage points in the median, but by 19 to 28 in copper, TiN and AuAl₂, and in an earlier test by 38 in VN."}, "notes": ["The spectrum is that of independent particles, without local fields or spin–orbit coupling. The free electrons' damping isn't calculated, but taken as 0.1 eV. The transitions between bands are smeared by 0.1 eV, and their lifetimes, which would smooth peaks and dips, are left out.", "A reflectance is a flat surface's at normal incidence, and the colour is that of its mirror reflection in daylight. They and ε are means over polarisations. The film is free-standing and has that mean ε, and the sunlight is AM1.5G. The sphere is far smaller than the wavelength, and a value for a range is a mean over photon energy.", "The lowest plasmon is taken as the first energy at which ε₁ rises through zero with an ε₂ under 2, or under 5 if that zero is sharp. The strongest peak of energy loss can lie far higher. Over 8 eV ε₁ often grazes zero, so the plasmon can be many eV wide, and another zero could have counted. Its energy hasn't been tested against measurement."], "values": {"unscreened_plasma_energy_of_free_electrons_eV": 5.16, "least_unscreened_plasma_energy_over_polarisations_eV": 4.59, "polarisation_of_plasmon_and_onset": "along a", "lowest_plasmon_eV": 17.84, "interband_onset_eV": null, "reflectance_percent": {"450 nm": 54, "550 nm": 56, "633 nm": 54, "650 nm": 54}, "permittivity_at_633_nm": {"ε1": 2.0, "ε2": 23}, "interband_ε2": {"0.5 eV": 44, "0.75 eV": 34, "1 eV": 29, "1.25 eV": 23, "1.5 eV": 22, "2 eV": 22, "3 eV": 15, "5 eV": 9.2}, "colour_CIELAB": {"L*": 79, "a*": -2, "b*": 1, "C*": 2}, "sunlight_absorbed_by_an_opaque_piece_percent": 41, "daylight_through_a_10_nm_film_percent": 20, "width_of_hyperbolic_range_eV": 0.0, "absorption_of_a_small_sphere_in_water_um2_per_um3": {"400 to 700 nm": 14, "700 to 1350 nm": 5.7}, "mean_interband_ε2_from_800_to_2500_nm": 30}, "structure": {"cell": {"a": 5.788, "b": 3.546, "c": 6.291}, "sites": [["Pd", "4c", 0.003, 0.25, 0.1913], ["Ge", "4c", 0.1857, 0.25, 0.5771]], "relaxed_in": "r²SCAN", "starting_structure": "a measured one from the Crystallography Open Database"}, "ground_state": {"method": "r²SCAN", "program": "dft", "energy_above_hull_meV_per_atom": 0, "magnetic_order": "none"}, "notes_on_the_results": {"notes": ["The free electrons' plasma energy is 5.16 eV (5.5 along a, 5.4 along b and 4.6 along c). The plasmon is given for light polarised along a, where the crystal conducts best. That polarisation's ε₁ first rises through zero at 1.40 eV, but with an ε₂ of 21 that is too damped to count as a plasmon. The lowest zero that is sharp, or has little loss, is the plasmon at 17.84 eV.", "For light polarised along a, the ε₂ of the transitions between bands is already over 1 at 0.3 eV, the lowest energy that is looked at, so no onset is given. A clear window, in which it stays under 1 just above the plasmon, is looked for only where the plasmon lies under 5 eV.", "At 633 nm, by axis, ε is 3.8 + 21i along a, −2.2 + 24i along b and 4.5 + 24i along c. Depending on the polarisation, it reflects 51% along a, 58% along b and 54% along c, a contrast of 7 points.", "The absorption of a small sphere of it in water has no strong, clear peak between 0.5 and 5 eV, but rises to 57 μm² per μm³ by 5 eV. The sphere's plasmon needs ε₁ near −3.5 and a small ε₂.", "From 1.29 eV to 2.52 eV, ε₁ is negative for one polarisation and positive for another, and that is the widest of several such stretches. But to count as hyperbolic it has to be larger in size than ε₂ in both, and no such range is 0.05 eV wide. Within that stretch it comes nearest at 1.45 eV, where ε is 0.62 + 21i along a, −5.3 + 28i along b and 3.7 + 20i along c."]}, "run_times": {"this_property": ["r²SCAN single point with independent-particle optics (8 atoms, 450 k-points, 60 empty bands): 33 min on 4 vCPUs (AMD EPYC)."]}}